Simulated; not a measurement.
{"formula": "MgTeO4", "space_group": "P2/c", "property": "point defect", "of": {"defect": "Te on Mg's site"}, "method": {"name": "HSE06 supercell at one k-point, with the atoms held where r²SCAN left them after a search in PBEsol, and corrected for its size", "program": "VASP 6.6.1, with our DFT code for the band gap and the permittivities, and pydefect 0.10.1 for the correction"}, "notes": ["Charges from +4 to +2 were calculated, in a supercell of 96 atoms whose images lie 10.9 Å apart. There, at one mean-value k-point, away from Γ, VASP relaxed eleven defect structures with PBEsol, and then, with r²SCAN, the best at each charge that the defect held. A relaxation stops, often at its first step in the second functional, once it is predicted to gain under 4 meV more in the first or 8 meV in the second, and that gain is counted. One that runs out of steps may have up to 50 meV left. The size correction (after Kumagai and Oba) uses a static permittivity of 8.5 to 11.0 by axis.", "VASP then ran HSE06 on three of the defect's structures and on the perfect cell, with the atoms held. Those are the states that were stable in r²SCAN or might become so, and the hybrid hasn't tested any other charge. The valence-band top is the perfect cell's highest level, moved by r²SCAN's step from its k-point to the true top, and the gap of 3.6 eV is HSE06's by our DFT code. These values leave out spin–orbit coupling, which hardly changes the ground state's gap.", "Only the nearest neighbours are listed, so longer bonds may be left out.", "The remaining notes are on the crystal's structure and ground state.", "The gap in r²SCAN is typically 20 to 30% too narrow, by our tests."], "caution": "Some of these results are doubtful; see the notes after them.", "structure": {"cell": {"a": 4.689, "b": 5.599, "c": 5.038, "beta": 93.11}, "sites": [["Mg", "2e", 0, 0.1525, 0.25], ["Te", "2f", 0.5, 0.6662, 0.25], ["O", "4g", 0.24, 0.1229, 0.5949], ["O", "4g", 0.2818, 0.395, 0.0665]], "relaxed_in": "r²SCAN", "starting_structure": "a calculated one from the Materials Project"}, "values": {"host_band_gap_eV": 3.62, "stable_charges": null, "transition_levels": [{"charges": "+4/+2", "above_valence_band_eV": null, "below_conduction_band_eV": null}, {"charges": "+2/+1", "above_valence_band_eV": null, "below_conduction_band_eV": null}, {"charges": "+1/0", "above_valence_band_eV": null, "below_conduction_band_eV": null}]}, "ground_state": {"method": "r²SCAN", "program": "our DFT code", "energy_above_hull_meV_per_atom": 0, "magnetic_order": "none"}, "notes_on_the_results": {"notes": ["The study in r²SCAN has these doubts. At a charge of +4, but for the move of the valence-band top to HSE06's, holes are bound hardly more deeply than in the perfect crystal, if at all, and may lie on the host. So that charge isn't counted. Whether a charge more positive than +2 is stable isn't known, since that turns on an energy that this method can't give. No charge more negative than +2 was calculated. The defect may rearrange again to take more carriers, so which of those are stable isn't known. The hybrid ran only on its structures, so a level beside a charge of +4, +1 and 0 isn't settled here either.", "As the Fermi level rises through the gap, the defect's charge seems to go from +4 to +2, then +1, then 0. (+4/+2) isn't settled, and came out 0.81 eV above the valence-band top and 2.80 eV below the conduction-band bottom. It takes more than one electron at once (negative U), and there the charge +3 lies 0.17 eV higher. (+2/+1) is shallow: no supercell had that charge, and a hydrogen-like model with a calculated band mass of 0.39 free-electron masses binds it by roughly 0.23 eV. (+1/0) is shallow: no supercell had that charge, and a hydrogen-like model with a calculated band mass of 0.39 free-electron masses binds it by roughly 0.057 eV. No negative state was found to be stable in the gap.", "Counting from the valence-band top, the study from r²SCAN's energies, in the same gap, has (+4/+2) at 0.99 eV; (+2/+1) shallow, about 0.23 eV from the conduction-band bottom by a hydrogen-like model; (+1/0) shallow, about 0.057 eV from the conduction-band bottom by a hydrogen-like model. Not all of that study's levels are settled.", "At a charge of +4, it has 6 O at 1.93 to 1.97 Å, where Mg had 6 O at 2.02 to 2.14 Å. At a charge of +2, it has 6 O at 2.05 to 2.26 Å, where Mg had 6 O at 2.02 to 2.14 Å.", "No run was made at a charge of +1 and 0, so a deeper state there isn't ruled out. No run was made at a negative charge, since the search stops where PBEsol shows no level of the defect's own for more electrons, so such a state isn't ruled out. No search was made for a distortion that traps its electron on the host's atoms, and one so light is taken to stay free.", "HSE06 often makes so wide a gap too narrow, by a few tenths of an eV or, in the widest, by over 2 eV, so levels may lie further from one edge or both than is given, and one just inside the true gap may be missed."], "on_the_method": {"known_error": "This sort of defect wasn't checked systematically, but donors' levels deeper than 0.1 eV were 0.3 eV from measured ones on average, and anion vacancies' 0.5 eV."}}, "run_times": {"this_property": ["Our DFT code, r²SCAN single point (12 atoms, 72 k-points): 8 s on 4 vCPUs (Intel Xeon Platinum 8488C).", "Our DFT code, HSE06 single point with band energies (12 atoms, 72 k-points, bands at 1 k-point): 50 s on 16 vCPUs (Intel Xeon).", "Our DFT code, r²SCAN single point with band energies (12 atoms, 160 k-points, bands at 4 k-points): 12 s on 4 vCPUs (Intel Xeon).", "Our DFT code, r²SCAN DFPT Γ-point phonons, permittivity and Born charges with their ground state (12 atoms, 108 k-points, further k-points of its own for the field's response): 76 s on 4 vCPUs (AMD EPYC).", "pydefect, finite-size charge corrections, 17 runs: 2 to 4 s each on 4 vCPUs, summing to 48 s.", "Its runs, timed or not, include those on the perfect crystal, and the semilocal search for the defect's structures."]}}